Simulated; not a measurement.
{"formula": "YCoZn", "space_group": "Pnma", "property": "magnetic ground state among collinear orders", "method": {"name": "r²SCAN", "program": "dft", "known_error": "On metals of V to Ni other than oxides and halides in our tests, it told rightly whether a magnet has a net moment or is an antiferromagnet in 82 of 96, made strong magnets' net moments 14% too large on average, and gave moments to 13 of 22 that have no magnetic order. Its competing phases and elements may have used any of our builds. Put on one zero, their energies agreed within 0.13 meV per atom in nine of ten, but about one magnetic run in fifty ended in another state."}, "notes": ["The moments are spins alone, and a site's is that within a sphere whose radius is about 0.4 of its atom's shortest bond.", "r²SCAN puts the magnetic metals Cr, Fe and Co too low in energy beside many of their compounds, so one that has been made can seem unstable, most of all where that element is among its competing phases.", "Plain r²SCAN's moments in the antiferromagnetic metals that we tested were about right where the measured ones are large, but 1 to 2 μB too high where those are about 2 μB or less. Plain r²SCAN also gives moments, small or large, to many metals that have no magnetic order."], "caution": "Some of these results are doubtful; see the notes after them.", "values": {"magnetic_order": "antiferromagnetic", "kind_of_order_is_decided_in_this_method": true, "net_moment_μB_per_formula_unit": 0.0, "site_moments_μB": {"Co": [1.4, -1.4]}, "list_of_orders": [{"order": "the ground state's order (spins opposed in none of the Co–Co pairs at 3.89 Å, all at 4.03 Å and all at 4.27 Å)", "energy_meV_per_magnetic_atom": -13.5}, {"order": "spins opposed in none of the Co–Co pairs at 3.89 Å, half at 4.03 Å and all at 4.27 Å", "energy_meV_per_magnetic_atom": -10.4}, {"order": "spins opposed in none of the Co–Co pairs at 3.89 Å, none at 4.03 Å and all at 4.27 Å", "energy_meV_per_magnetic_atom": -5.6}, {"order": "spins opposed in none of the Co–Co pairs at 3.89 Å, half at 4.03 Å and none at 4.27 Å", "energy_meV_per_magnetic_atom": -4.3}, {"order": "parallel spins", "energy_meV_per_magnetic_atom": 0}, {"order": "spins opposed in all of the Co–Co pairs at 3.89 Å, half at 4.03 Å and half at 4.27 Å", "energy_meV_per_magnetic_atom": 60}]}, "structure": {"cell": {"a": 6.895, "b": 3.838, "c": 8.162}, "sites": [["Y", "4c", 0.0386, 0.25, 0.1819], ["Co", "4c", 0.2633, 0.25, 0.8801], ["Zn", "4c", 0.1354, 0.25, 0.5596]], "relaxed_in": "r²SCAN", "starting_structure": "a guess, made by putting other elements into another crystal's structure, and relaxing or resizing it with learned potentials"}, "ground_state": {"method": "r²SCAN", "program": "dft", "energy_above_hull_meV_per_atom": 128}, "notes_on_the_results": {"notes": ["By their coarse meshes of k-points, the list's energies can be several meV off.", "Spins are parallel out to 3.84 Å, and opposed in all of the Co–Co pairs at 4.05 Å and in all at 4.26 Å. The spins form alternating (100) layers, 3.4 Å apart.", "This is the lowest state found from 13 collinear starts. The list's distances and energies, per Co, are from rougher runs with fewer k-points, on the structure relaxed from parallel spins. With the two compared states relaxed and with the full k-points, this state lies 16.0 meV per Co below parallel spins. The list leaves out further states, from +2.7 up."]}}